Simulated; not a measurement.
{"formula": "C19H13ClN2O2", "space_group": "P-1", "property": "band gap", "method": {"name": "HSE06, without phonons or spin–orbit coupling, but for the values that name the coupling", "program": "dft", "known_error": ""}, "notes": ["HSE06's band edges were sought on its k-mesh, at points where the ground state's bands lie at or near their edges, and where its own levels pointed to a narrower gap. So a place that symmetry doesn't fix is usually taken from those bands, and is only rough.", "Coordinates of k are in the reciprocal axes of the conventional cell."], "structure": {"cell": {"a": 5.757, "b": 9.684, "c": 14.017, "alpha": 94.95, "beta": 97.11, "gamma": 99.18}, "sites": [["C", "2i", 0.0321, 0.1846, 0.4805], ["C", "2i", 0.0377, 0.6694, 0.3661], ["C", "2i", 0.0724, 0.3113, 0.5525], ["C", "2i", 0.0974, 0.319, 0.1258], ["C", "2i", 0.0809, 0.773, 0.0638], ["C", "2i", 0.1166, 0.1787, 0.981], ["C", "2i", 0.1463, 0.378, 0.2281], ["C", "2i", 0.0989, 0.6317, 0.919], ["C", "2i", 0.1926, 0.9089, 0.332], ["C", "2i", 0.2094, 0.2244, 0.0771], ["C", "2i", 0.1796, 0.5349, 0.8473], ["C", "2i", 0.1922, 0.6764, 0.0145], ["C", "2i", 0.2132, 0.766, 0.3277], ["C", "2i", 0.2268, 0.438, 0.5451], ["C", "2i", 0.2126, 0.5332, 0.6211], ["C", "2i", 0.3569, 1.0071, 0.2985], ["C", "2i", 0.4064, 0.724, 0.288], ["C", "2i", 0.43, 0.1792, 0.7476], ["C", "2i", 0.4567, 0.0389, 0.7418], ["H", "2i", 0.0619, 0.2159, 0.4094], ["H", "2i", 0.042, 0.9429, 0.3603], ["H", "2i", 0.1558, 0.1132, 0.4995], ["H", "2i", 0.1487, 0.8115, 0.1385], ["H", "2i", 0.1481, 0.8747, 0.5253], ["H", "2i", 0.1972, 0.1035, 0.9402], ["H", "2i", 0.3618, 0.1869, 0.1128], ["H", "2i", 0.3242, 0.4577, 0.4853], ["H", "2i", 0.3378, 0.1169, 0.3016], ["H", "2i", 0.3004, 0.6399, 0.6433], ["H", "2i", 0.345, 0.6382, 0.0494], ["H", "2i", 0.2835, 0.2139, 0.7787], ["H", "2i", 0.4353, 0.6162, 0.2867], ["O", "2i", 0.2849, 0.3527, 0.2935], ["O", "2i", 0.3471, 0.4741, 0.854], ["N", "2i", 0.015, 0.5279, 0.7622], ["N", "2i", 0.0491, 0.4691, 0.6741], ["Cl", "2i", 0.2548, 0.9172, 0.7885]], "relaxed_in": "r²SCAN+rVV10", "starting_structure": "a measured one from the Crystallography Open Database"}, "values": {"band_gap_eV": 2.07, "gap_type": "indirect", "valence_top_at": "zone-boundary point k = (0.5, 0, −0.5)", "conduction_bottom_at": "zone-boundary point k = (−0.5, 0.5, 0.5)", "least_direct_gap_eV": 2.11, "least_direct_gap_at": "near k = (0.47, 0.25, −0.47)", "band_gap_with_spin_orbit_eV": 2.07}, "ground_state": {"method": "r²SCAN+rVV10", "program": "dft", "energy_above_hull_meV_per_atom": 276, "band_gap_eV": 1.34, "magnetic_order": "none"}, "notes_on_the_results": {"notes": ["Spin–orbit coupling doesn't change the gap in r²SCAN on this structure, and so is taken not to change HSE06's.", "The remaining notes are on the crystal's structure and ground state.", "Its volume ends 7% smaller than in the measured structure from which it began. The calculation leaves out thermal and zero-point expansion."]}, "run_times": {"this_property": ["HSE06 single point with band energies (74 atoms, 12 k-points, bands at 5 k-points): 54 s on 32 vCPUs (Intel Xeon).", "r²SCAN single point, 2 runs (74 atoms): 24 s (16 k-points) and 33 s (56 k-points) on 16 vCPUs.", "r²SCAN single point with band energies, 3 runs (74 atoms, 16 k-points): from 22 s (bands at 15 k-points) to 66 s (bands at 60 k-points) on 16 vCPUs (Intel Xeon), summing to 2.5 min.", "r²SCAN+SOC single point with band energies (74 atoms, 16 k-points, with a search for the band edges over many further k-points): 43 s on 16 vCPUs (AMD EPYC).", "Together these used 96 vCPU-minutes.", "Of these, the runs added for a study of the band edges with spin–orbit coupling (methods run: r²SCAN, r²SCAN+SOC) used 67 vCPU-minutes.", "A calculation may also rest on runs that weren't added for it."]}}